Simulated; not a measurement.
{"formula": "CoGeTe", "space_group": "Pbca", "property": "point defect", "of": {"defect": "Br on Te's site"}, "method": {"name": "r²SCAN supercell at one k-point, searched from several starting structures in PBEsol, corrected for its size, and set against HSE06's band edges", "program": "VASP 6.6.1, with our DFT code for the band edges and the permittivity, and pydefect 0.10.1 for the correction"}, "notes": ["Br₂ is taken as no richer than at 1000 K and 1 bar, and all else is at 0 K.", "Only the nearest neighbours are listed, so longer bonds may be left out. HSE06 may make the gap of a non-magnetic compound of Co far too wide, as it does pyrite's by over 1 eV, so levels may lie nearer one edge or both than is given. The edges' error also passes into the formation energies of charged states, and of those with a shallow or localised carrier."], "caution": "Some of these results are doubtful; see the notes after them.", "values": {"host_band_gap_eV": 0.79, "stable_charges": [1, 0], "transition_levels": [{"charges": "+1/0", "above_valence_band_eV": 0.78, "below_conduction_band_eV": 0.01, "kind": "shallow donor"}], "formation_energy_with_fermi_level_at_valence_band_top_eV": {"+1": 0.86, "0": 1.64}, "formation_energy_with_fermi_level_in_mid_gap_eV": 1.25, "growth_for_these_energies": {"favours_the_defect": "most", "chemical_potentials_from_elements_at_0_K_eV": {"Br": -1.08, "Te": -0.21}, "in_equilibrium_with": ["the phases into which the crystal would decompose, in its place", "Br₂ gas at 1000 K and 1 bar", "solid CoGe (structure by analogy)", "solid CoTe₂ from the Materials Project", "solid Co₂Ge₃Te₃ from the Materials Project"]}}, "structure": {"cell": {"a": 6.168, "b": 6.208, "c": 11.128}, "sites": [["Co", "8c", 0, 0.1105, 0.1108], ["Ge", "8c", 0.1631, 0.2256, 0.9315], ["Te", "8c", 0.1184, 0.0093, 0.6755]], "relaxed_in": "r²SCAN", "starting_structure": "a calculated one from the Materials Project"}, "ground_state": {"method": "r²SCAN", "program": "our DFT code", "energy_above_hull_meV_per_atom": 18, "magnetic_order": "none"}, "notes_on_the_results": {"notes": ["Charges from +1 to −1 were calculated, in a supercell of 96 atoms whose images lie 12.4 Å apart. There, at one mean-value k-point, away from Γ, VASP relaxed ten defect structures with PBEsol, and then, with r²SCAN, the best at each charge that the defect held. A relaxation stops, often at its first step in the second functional, once it is predicted to gain under 4 meV more in the first or 8 meV in the second, and that gain is counted. One that runs out of steps may have up to 50 meV left. The size correction (after Kumagai and Oba) uses a static permittivity of 31 to 33 by axis, from our DFT code's perturbation theory with r²SCAN. That functional gives this crystal a direct gap of only 0.34 eV, so the permittivity is a rough one, from a coarse k-mesh that avoids the points of high symmetry.", "Aligned by the mean electrostatic potential, HSE06's valence-band top lies 0.23 eV below r²SCAN's, and its conduction-band bottom 0.33 eV above r²SCAN's, whose gap is 0.23 eV with the supercell's settings. These values leave out spin–orbit coupling, which hardly changes the ground state's gap. Unless it is said below, a deep level stays put while those edges move, so its depth changes by that edge's shift.", "The level (+1/0) is shallow: no deeper state of its electron was found by a search that began in PBEsol, and a hydrogen-like model with a calculated band mass of 0.74 free-electron masses binds it by roughly 0.01 eV.", "At a charge of +1, it has 3 Co at 2.54 to 2.57 Å and 1 Ge at 2.95 Å, where Te had 3 Co at 2.57 to 2.60 Å and 1 Ge at 2.75 Å.", "These energies put the crystal 18 meV per atom above its competing phases of other formulas, which is within the functional's error, so it is taken as level with them, which narrows the chemical potentials' range or fixes them.", "This method can miss carriers that trap themselves on low-spin Co in its oxides, so it may miss one on Co here, and a shallow level may in truth be deep. At a charge of −1 the extra electrons spread widely from each of the search's usual starting structures that settled in PBEsol, whose conduction band lies too low. So four distorted starting structures were relaxed again at a k-point where that band lies 0.30 eV higher. None gave a settled structure with those electrons localised in the gap. A DX centre isn't ruled out.", "The remaining notes are on the crystal's structure and ground state.", "The ground state's band edges weren't searched for again with spin–orbit coupling, so its gap with that may be too wide.", "In r²SCAN, a gap as narrow as this crystal's is often half the real one, or less."], "on_the_method": {"known_error": "Twenty donors' levels were 0.15 eV from measured ones on average, but the seven deeper than 0.1 eV were 0.4 off and the worst 1.4; formation energies were 0.5 eV off for Schottky and Frenkel pairs, nearly all in halides, and a like calculation of neutral oxygen vacancies was 0.8 eV off."}}, "run_times": {"this_property": ["Our DFT code, r²SCAN single point (24 atoms, 24 k-points): 14 s on 4 vCPUs (AMD EPYC).", "Our DFT code, HSE06 single point with band energies, 3 runs (24 atoms, 54 k-points): from 6.4 min (bands at 4 k-points) to 9.2 min (bands at 10 k-points) on 32 vCPUs (AMD EPYC), summing to 24 min.", "Our DFT code, HSE06 single point (24 atoms, 54 k-points): 3.9 min on 32 vCPUs (AMD EPYC).", "Our DFT code, r²SCAN single point with band energies (24 atoms, 75 k-points, bands at 4 k-points): 10 s on 16 vCPUs (AMD EPYC).", "Our DFT code, r²SCAN DFPT permittivity and Born charges with their ground state (24 atoms, 18 k-points): 14 min on 16 vCPUs (AMD EPYC).", "Our DFT code, r²SCAN DFPT Γ-point phonons with their ground state (24 atoms, 18 k-points): 1.7 h on 16 vCPUs (AMD EPYC).", "pydefect, finite-size charge corrections, 9 runs: 2 to 4 s each on 4 vCPUs, summing to 27 s.", "Its runs, timed or not, include those on the perfect crystal, and any on an element, but not those behind its hull of competing phases."]}}